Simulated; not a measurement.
{"material": "amorphous Ca₀.₈Sc₀.₂O₁.₁ on GaN", "family": "amorphous insulators on GaN and silicon carbide", "design": {"channel": "GaN", "host": "Ca", "guest": "Sc", "share": 0.2, "nitrogen": 0}, "what": "one periodic stack of amorphous Ca₀.₈Sc₀.₂O₁.₁ and GaN(0001), with two interfaces", "formula": "Ca48Ga120Sc12H18N120O75", "method": "Quenched from the melt with the learned potential PET-MAD, and partly relaxed in r²SCAN with the channel's inner planes held. The barriers use this stack's line-up, HSE06 edges for the channel, and dielectric-dependent PBE0 edges for the vibrating glass. The channel is two mirrored halves, whose backs are capped with hydrogen and face each other across a gap.", "check_against_measurements": {"summary": "Barriers for holes were compared with 18 photoemission values from three groups, mostly of simple oxides on GaN. A change of insulator within one group's values was 0.63 eV off, against 1.03 eV for predicting no change, but among the metal oxides alone it was hardly better than predicting no change. Barriers for electrons failed the same check (1.6 eV off, no better than no change), and oxynitrides, the interface's own dipole and the other properties are unchecked.", "properties": {"barrier for holes": {"bar": "missed, with an error in a change of 0.63 eV, where 0.5 was allowed and predicting no change gives 1.03", "least_change_taken_as_resolved": "0.65 eV"}}, "failed": {"barrier for electrons": "an error in a change of 1.63 eV, against a bar of 0.50 and 1.60 for predicting no change"}}, "known_limit": "Against 12 measured cases on GaN and SiC, ten of this method's conduction edges were within about 0.8 eV, as often high as low. MgO's was about 3 eV too low, and that of an oxide of Al and Ti 1.5 eV too high. So a change in the barrier for electrons between insulators was no better than predicting none.", "caveats": ["By our own rule, a cell is partly crystallised if its cations' strongest Bragg peak is over half a perfect crystal's. Glassy ones have 0.15 to 0.4 of it, and some lie between.", "The hybrid's gaps of these glasses can miss those of real films by about 2 eV either way. Silica's is 9.9 eV against a measured 8.9 (Afanas'ev and Stesmans, 2000), and MgO's barriers on GaN are 2.3 eV for holes and 0.1 for electrons, against a measured 1.2 and 2.8 (Supardan and colleagues, 2019)."], "quench_ps": 13.8, "partly_crystallised": false, "strongest_bragg_peak_of_the_cations": 0.338, "barriers_ev": {"electrons": 1.425, "holes": 0.519}, "r2scan_gap_at_one_k_point_ev": 1.45, "largest_force_left_ev_angstrom": 0.112, "structure_from_learned_potential": {"lattice_angstrom": [[9.567, 5.524, 0.0], [-9.567, 5.524, 0.0], [0.0, 0.0, 53.216]], "sites_fractional": [["Ga", 0.0054, 0.5003, 0.5303], ["Ga", 0.1734, 0.8362, 0.5281], ["Ga", 0.9869, 0.9887, 0.5288], ["Ga", 0.1631, 0.3336, 0.5278], ["Ga", 0.3571, 0.6773, 0.5267], ["Ga", 0.3224, 0.1621, 0.5281], ["Ga", 0.5015, 0.5028, 0.5288], ["Ga", 0.6447, 0.8264, 0.5257], ["Ga", 0.4984, 0.0118, 0.5272], ["Ga", 0.6726, 0.3356, 0.5171], ["Ga", 0.834, 0.6642, 0.5295], ["Ga", 0.8329, 0.1646, 0.5284], ["N", 0.1753, 0.666, 0.5176], ["N", 0.3302, 0.0042, 0.5145], ["N", 0.1568, 0.1623, 0.5161], ["N", 0.3346, 0.4983, 0.5156], ["N", 0.4978, 0.8505, 0.5122], ["N", 0.4994, 0.3316, 0.516], ["N", 0.6682, 0.6676, 0.516], ["N", 0.8226, 0.9929, 0.5161], ["N", 0.6712, 0.168, 0.5139], ["N", 0.8415, 0.504, 0.5153], ["N", 0.0007, 0.8285, 0.5161], ["N", 0.9973, 0.3334, 0.5156], ["Ga", 0.1683, 0.6668, 0.4796], ["Ga", 0.3329, 0.0002, 0.4784], ["Ga", 0.1647, 0.1657, 0.4791], ["Ga", 0.333, 0.4994, 0.4787], ["Ga", 0.4996, 0.8353, 0.4769], ["Ga", 0.4962, 0.3328, 0.4779], ["Ga", 0.6674, 0.6667, 0.479], ["Ga", 0.8323, 0.9991, 0.479], ["Ga", 0.6671, 0.1628, 0.4772], ["Ga", 0.8386, 0.5047, 0.4777], ["Ga", 0.0006, 0.8333, 0.4793], ["Ga", 0.9995, 0.3336, 0.479], ["N", 0.0, 0.5, 0.4664], ["N", 0.1667, 0.8333, 0.4664], ["N", 0.0, 0.0, 0.4664], ["N", 0.1667, 0.3333, 0.4664], ["N", 0.3333, 0.6667, 0.4664], ["N", 0.3333, 0.1667, 0.4664], ["N", 0.5, 0.5, 0.4664], ["N", 0.6667, 0.8333, 0.4664], ["N", 0.5, 0.0, 0.4664], ["N", 0.6667, 0.3333, 0.4664], ["N", 0.8333, 0.6667, 0.4664], ["N", 0.8333, 0.1667, 0.4664], ["Ga", 0.0, 0.5, 0.4296], ["Ga", 0.1667, 0.8333, 0.4296], ["Ga", 0.0, 0.0, 0.4296], ["Ga", 0.1667, 0.3333, 0.4296], ["Ga", 0.3333, 0.6667, 0.4296], ["Ga", 0.3333, 0.1667, 0.4296], ["Ga", 0.5, 0.5, 0.4296], ["Ga", 0.6667, 0.8333, 0.4296], ["Ga", 0.5, 0.0, 0.4296], ["Ga", 0.6667, 0.3333, 0.4296], ["Ga", 0.8333, 0.6667, 0.4296], ["Ga", 0.8333, 0.1667, 0.4296], ["N", 0.1667, 0.6667, 0.4176], ["N", 0.3333, 1.0, 0.4176], ["N", 0.1667, 0.1667, 0.4176], ["N", 0.3333, 0.5, 0.4176], ["N", 0.5, 0.8333, 0.4176], ["N", 0.5, 0.3333, 0.4176], ["N", 0.6667, 0.6667, 0.4176], ["N", 0.8333, 1.0, 0.4176], ["N", 0.6667, 0.1667, 0.4176], ["N", 0.8333, 0.5, 0.4176], ["N", 0.0, 0.8333, 0.4176], ["N", 1.0, 0.3333, 0.4176], ["Ga", 0.1667, 0.6667, 0.3808], ["Ga", 0.3333, 1.0, 0.3808], ["Ga", 0.1667, 0.1667, 0.3808], ["Ga", 0.3333, 0.5, 0.3808], ["Ga", 0.5, 0.8333, 0.3808], ["Ga", 0.5, 0.3333, 0.3808], ["Ga", 0.6667, 0.6667, 0.3808], ["Ga", 0.8333, 1.0, 0.3808], ["Ga", 0.6667, 0.1667, 0.3808], ["Ga", 0.8333, 0.5, 0.3808], ["Ga", 0.0, 0.8333, 0.3808], ["Ga", 1.0, 0.3333, 0.3808], ["N", 0.0, 0.5, 0.3688], ["N", 0.1667, 0.8333, 0.3688], ["N", 0.0, 0.0, 0.3688], ["N", 0.1667, 0.3333, 0.3688], ["N", 0.3333, 0.6667, 0.3688], ["N", 0.3333, 0.1667, 0.3688], ["N", 0.5, 0.5, 0.3688], ["N", 0.6667, 0.8333, 0.3688], ["N", 0.5, 0.0, 0.3688], ["N", 0.6667, 0.3333, 0.3688], ["N", 0.8333, 0.6667, 0.3688], ["N", 0.8333, 0.1667, 0.3688], ["Ga", 0.0, 0.5, 0.332], ["Ga", 0.1667, 0.8333, 0.332], ["Ga", 0.0, 0.0, 0.332], ["Ga", 0.1667, 0.3333, 0.332], ["Ga", 0.3333, 0.6667, 0.332], ["Ga", 0.3333, 0.1667, 0.332], ["Ga", 0.5, 0.5, 0.332], ["Ga", 0.6667, 0.8333, 0.332], ["Ga", 0.5, 0.0, 0.332], ["Ga", 0.6667, 0.3333, 0.332], ["Ga", 0.8333, 0.6667, 0.332], ["Ga", 0.8333, 0.1667, 0.332], ["N", 0.1667, 0.6667, 0.32], ["N", 0.3333, 1.0, 0.32], ["N", 0.1667, 0.1667, 0.32], ["N", 0.3333, 0.5, 0.32], ["N", 0.5, 0.8333, 0.32], ["N", 0.5, 0.3333, 0.32], ["N", 0.6667, 0.6667, 0.32], ["N", 0.8333, 1.0, 0.32], ["N", 0.6667, 0.1667, 0.32], ["N", 0.8333, 0.5, 0.32], ["N", 0.0, 0.8333, 0.32], ["N", 1.0, 0.3333, 0.32], ["H", 0.3333, 1.0, 0.3008], ["H", 0.1667, 0.1667, 0.3008], ["H", 0.3333, 0.5, 0.3008], ["H", 0.5, 0.8333, 0.3008], ["H", 0.6667, 0.6667, 0.3008], ["H", 0.6667, 0.1667, 0.3008], ["H", 0.8333, 0.5, 0.3008], ["H", 0.0, 0.8333, 0.3008], ["H", 1.0, 0.3333, 0.3008], ["Ga", 0.9967, 0.4986, 0.9989], ["Ga", 0.1731, 0.834, 0.9976], ["Ga", 0.0012, 0.9983, 0.0067], ["Ga", 0.17, 0.3381, 0.9989], ["Ga", 0.3305, 0.6588, 0.9989], ["Ga", 0.3324, 0.1687, 0.9984], ["Ga", 0.5033, 0.4986, 0.0002], ["Ga", 0.6644, 0.8297, 0.9976], ["Ga", 0.5052, 0.0069, 0.0096], ["Ga", 0.6661, 0.3301, 0.9995], ["Ga", 0.8336, 0.6683, 0.999], ["Ga", 0.8387, 0.1645, 0.9977], ["N", 0.1668, 0.6656, 0.0111], ["N", 0.3339, 0.0022, 0.0122], ["N", 0.1661, 0.1689, 0.012], ["N", 0.3365, 0.4999, 0.0124], ["N", 0.4986, 0.8328, 0.0109], ["N", 0.4991, 0.3291, 0.0123], ["N", 0.669, 0.6698, 0.012], ["N", 0.8308, 0.9946, 0.0117], ["N", 0.6768, 0.1684, 0.0133], ["N", 0.8318, 0.5009, 0.0113], ["N", 0.0071, 0.8334, 0.012], ["N", 0.0, 0.3334, 0.0114], ["Ga", 0.1665, 0.6661, 0.048], ["Ga", 0.3299, 0.0002, 0.0495], ["Ga", 0.1686, 0.1695, 0.0492], ["Ga", 0.3339, 0.4997, 0.0487], ["Ga", 0.4996, 0.8297, 0.0492], ["Ga", 0.5002, 0.333, 0.0485], ["Ga", 0.6672, 0.6669, 0.0484], ["Ga", 0.8309, 0.9995, 0.049], ["Ga", 0.6715, 0.1706, 0.05], ["Ga", 0.8335, 0.5003, 0.0482], ["Ga", 0.0006, 0.831, 0.0492], ["Ga", 0.0004, 0.3338, 0.048], ["N", 0.0, 0.5, 0.0608], ["N", 0.1667, 0.8333, 0.0608], ["N", 0.0, 0.0, 0.0608], ["N", 0.1667, 0.3333, 0.0608], ["N", 0.3333, 0.6667, 0.0608], ["N", 0.3333, 0.1667, 0.0608], ["N", 0.5, 0.5, 0.0608], ["N", 0.6667, 0.8333, 0.0608], ["N", 0.5, 0.0, 0.0608], ["N", 0.6667, 0.3333, 0.0608], ["N", 0.8333, 0.6667, 0.0608], ["N", 0.8333, 0.1667, 0.0608], ["Ga", 0.0, 0.5, 0.0976], ["Ga", 0.1667, 0.8333, 0.0976], ["Ga", 0.0, 0.0, 0.0976], ["Ga", 0.1667, 0.3333, 0.0976], ["Ga", 0.3333, 0.6667, 0.0976], ["Ga", 0.3333, 0.1667, 0.0976], ["Ga", 0.5, 0.5, 0.0976], ["Ga", 0.6667, 0.8333, 0.0976], ["Ga", 0.5, 0.0, 0.0976], ["Ga", 0.6667, 0.3333, 0.0976], ["Ga", 0.8333, 0.6667, 0.0976], ["Ga", 0.8333, 0.1667, 0.0976], ["N", 0.1667, 0.6667, 0.1096], ["N", 0.3333, 1.0, 0.1096], ["N", 0.1667, 0.1667, 0.1096], ["N", 0.3333, 0.5, 0.1096], ["N", 0.5, 0.8333, 0.1096], ["N", 0.5, 0.3333, 0.1096], ["N", 0.6667, 0.6667, 0.1096], ["N", 0.8333, 1.0, 0.1096], ["N", 0.6667, 0.1667, 0.1096], ["N", 0.8333, 0.5, 0.1096], ["N", 0.0, 0.8333, 0.1096], ["N", 1.0, 0.3333, 0.1096], ["Ga", 0.1667, 0.6667, 0.1464], ["Ga", 0.3333, 1.0, 0.1464], ["Ga", 0.1667, 0.1667, 0.1464], ["Ga", 0.3333, 0.5, 0.1464], ["Ga", 0.5, 0.8333, 0.1464], ["Ga", 0.5, 0.3333, 0.1464], ["Ga", 0.6667, 0.6667, 0.1464], ["Ga", 0.8333, 1.0, 0.1464], ["Ga", 0.6667, 0.1667, 0.1464], ["Ga", 0.8333, 0.5, 0.1464], ["Ga", 0.0, 0.8333, 0.1464], ["Ga", 1.0, 0.3333, 0.1464], ["N", 0.0, 0.5, 0.1584], ["N", 0.1667, 0.8333, 0.1584], ["N", 0.0, 0.0, 0.1584], ["N", 0.1667, 0.3333, 0.1584], ["N", 0.3333, 0.6667, 0.1584], ["N", 0.3333, 0.1667, 0.1584], ["N", 0.5, 0.5, 0.1584], ["N", 0.6667, 0.8333, 0.1584], ["N", 0.5, 0.0, 0.1584], ["N", 0.6667, 0.3333, 0.1584], ["N", 0.8333, 0.6667, 0.1584], ["N", 0.8333, 0.1667, 0.1584], ["Ga", 0.0, 0.5, 0.1952], ["Ga", 0.1667, 0.8333, 0.1952], ["Ga", 0.0, 0.0, 0.1952], ["Ga", 0.1667, 0.3333, 0.1952], ["Ga", 0.3333, 0.6667, 0.1952], ["Ga", 0.3333, 0.1667, 0.1952], ["Ga", 0.5, 0.5, 0.1952], ["Ga", 0.6667, 0.8333, 0.1952], ["Ga", 0.5, 0.0, 0.1952], ["Ga", 0.6667, 0.3333, 0.1952], ["Ga", 0.8333, 0.6667, 0.1952], ["Ga", 0.8333, 0.1667, 0.1952], ["N", 0.1667, 0.6667, 0.2072], ["N", 0.3333, 1.0, 0.2072], ["N", 0.1667, 0.1667, 0.2072], ["N", 0.3333, 0.5, 0.2072], ["N", 0.5, 0.8333, 0.2072], ["N", 0.5, 0.3333, 0.2072], ["N", 0.6667, 0.6667, 0.2072], ["N", 0.8333, 1.0, 0.2072], ["N", 0.6667, 0.1667, 0.2072], ["N", 0.8333, 0.5, 0.2072], ["N", 0.0, 0.8333, 0.2072], ["N", 1.0, 0.3333, 0.2072], ["H", 0.3333, 1.0, 0.2264], ["H", 0.1667, 0.1667, 0.2264], ["H", 0.3333, 0.5, 0.2264], ["H", 0.5, 0.8333, 0.2264], ["H", 0.6667, 0.6667, 0.2264], ["H", 0.6667, 0.1667, 0.2264], ["H", 0.8333, 0.5, 0.2264], ["H", 0.0, 0.8333, 0.2264], ["H", 1.0, 0.3333, 0.2264], ["Ca", 0.7718, 0.9871, 0.6845], ["Ca", 0.9084, 0.5489, 0.7478], ["Ca", 0.4948, 0.6186, 0.9404], ["O", 0.9025, 0.1157, 0.7192], ["O", 0.0583, 0.6834, 0.6118], ["O", 0.0465, 0.4227, 0.7251], ["O", 0.6314, 0.0314, 0.6494], ["O", 0.7153, 0.6139, 0.6148], ["O", 0.1914, 0.6493, 0.9183], ["O", 0.6475, 0.8261, 0.9628], ["O", 0.7435, 0.3487, 0.9039], ["Sc", 0.478, 0.7943, 0.6274], ["O", 0.6502, 0.7835, 0.7057], ["Ca", 0.504, 0.3207, 0.9465], ["Ca", 0.2313, 0.4575, 0.6406], ["Ca", 0.986, 0.8583, 0.8862], ["Ca", 0.5645, 0.214, 0.7411], ["O", 0.8899, 0.1542, 0.8032], ["O", 0.2036, 0.852, 0.5625], ["O", 0.3115, 0.3989, 0.6796], ["Ca", 0.1941, 0.1292, 0.7568], ["O", 0.6548, 0.8684, 0.6055], ["Ca", 0.337, 0.4418, 0.5873], ["Sc", 0.1519, 0.5017, 0.9455], ["Ca", 0.2939, 0.6368, 0.843], ["O", 0.4433, 0.9962, 0.9216], ["O", 0.0487, 0.5105, 0.8472], ["O", 0.5136, 0.4838, 0.5629], ["Ca", 0.3706, 0.2597, 0.8129], ["O", 0.64, 0.0913, 0.7052], ["O", 0.8232, 0.3013, 0.6087], ["O", 0.3403, 0.6599, 0.964], ["O", 0.9634, 0.99, 0.7694], ["O", 0.4014, 0.9893, 0.7449], ["Ca", 0.0142, 0.8158, 0.583], ["Ca", 0.7307, 0.568, 0.7015], ["Ca", 0.091, 0.5575, 0.6917], ["Sc", 0.7924, 0.957, 0.7914], ["O", 0.6539, 0.2847, 0.9669], ["O", 0.0074, 0.4994, 0.5655], ["O", 0.7397, 0.6201, 0.7469], ["Ca", 0.7042, 0.5917, 0.7903], ["O", 0.0343, 0.84, 0.8463], ["O", 0.8644, 0.7116, 0.9656], ["O", 0.8302, 0.1661, 0.5628], ["O", 0.3405, 0.6124, 0.6096], ["Ca", 0.486, 0.4598, 0.7474], ["O", 0.5168, 0.3687, 0.7809], ["O", 0.26, 0.7706, 0.8153], ["O", 0.1743, 0.0025, 0.6091], ["Sc", 0.0902, 0.6219, 0.7984], ["Ca", 0.8953, 0.6089, 0.8447], ["Ca", 0.1891, 0.1438, 0.641], ["O", 0.6807, 0.5236, 0.863], ["O", 0.511, 0.0677, 0.5598], ["O", 0.9281, 0.6422, 0.8993], ["O", 0.9512, 0.3331, 0.6761], ["Sc", 0.8074, 0.8173, 0.9436], ["O", 0.8229, 0.6376, 0.5637], ["O", 0.9388, 0.0273, 0.6535], ["O", 0.9728, 0.6522, 0.7088], ["O", 0.4172, 0.1877, 0.8514], ["Ca", 0.6477, 0.0656, 0.5917], ["O", 0.3813, 0.8893, 0.6079], ["Sc", 0.8454, 0.2558, 0.7114], ["O", 0.3707, 0.8259, 0.867], ["Sc", 0.3053, 0.8338, 0.8995], ["O", 0.9106, 0.6186, 0.8012], ["Ca", 0.811, 0.2924, 0.9408], ["Ca", 0.9526, 0.2542, 0.7645], ["Ca", 0.5243, 0.1833, 0.889], ["Ca", 0.015, 0.6851, 0.9402], ["O", 0.0258, 0.3498, 0.9213], ["O", 0.3699, 0.1074, 0.6636], ["Ca", 0.5532, 0.3089, 0.5695], ["Sc", 0.9728, 0.3207, 0.5832], ["Ca", 0.2679, 0.944, 0.847], ["O", 0.3656, 0.3685, 0.6256], ["O", 0.2417, 0.0484, 0.7953], ["O", 0.1434, 0.7155, 0.7638], ["O", 0.9938, 0.502, 0.9639], ["Ca", 0.2018, 0.8303, 0.7266], ["O", 0.0771, 0.2794, 0.613], ["O", 0.6061, 0.4183, 0.6647], ["O", 0.3081, 0.1623, 0.9648], ["O", 0.1793, 0.3587, 0.9649], ["O", 0.7779, 0.7982, 0.8092], ["O", 0.325, 0.7442, 0.6594], ["O", 0.2098, 0.9403, 0.8935], ["Ca", 0.2201, 0.5483, 0.7502], ["O", 0.3203, 0.7151, 0.716], ["O", 0.7917, 0.3081, 0.7451], ["Ca", 0.2197, 0.6838, 0.5852], ["Ca", 0.2123, 0.8452, 0.6362], ["O", 0.207, 0.8484, 0.9636], ["Ca", 0.1344, 0.2743, 0.7095], ["Ca", 0.4411, 0.3927, 0.8647], ["O", 0.6494, 0.8774, 0.7641], ["Ca", 0.6614, 0.7041, 0.578], ["O", 0.5009, 0.7275, 0.5526], ["Ca", 0.4402, 0.6513, 0.6868], ["Ca", 0.4401, 0.8902, 0.9558], ["O", 0.5449, 0.3671, 0.716], ["Ca", 0.5377, 0.897, 0.7321], ["O", 0.1494, 0.3357, 0.5623], ["Ca", 0.8848, 0.1974, 0.6408], ["O", 0.2455, 0.3545, 0.7488], ["Sc", 0.3486, 0.0258, 0.5863], ["O", 0.5249, 0.4986, 0.9668], ["O", 0.491, 0.3636, 0.9055], ["O", 0.9934, 0.9599, 0.929], ["Ca", 0.587, 0.2238, 0.6417], ["O", 0.514, 0.1907, 0.6033], ["Sc", 0.711, 0.5193, 0.8985], ["Ca", 0.0343, 0.1777, 0.9417], ["O", 0.8508, 0.1436, 0.9643], ["Ca", 0.061, 0.3342, 0.8241], ["Ca", 0.0096, 0.8776, 0.8051], ["Ca", 0.991, 0.4755, 0.8904], ["Ca", 0.804, 0.8517, 0.7393], ["Ca", 0.4633, 0.9744, 0.6778], ["O", 0.5639, 0.6908, 0.6503], ["O", 0.6962, 0.6852, 0.9178], ["Sc", 0.4009, 0.2713, 0.6892], ["Ca", 0.8527, 0.52, 0.5999], ["O", 0.0921, 0.4543, 0.7873], ["O", 0.3205, 0.1722, 0.563], ["Ca", 0.7828, 0.8334, 0.6328], ["O", 0.292, 0.4119, 0.8369], ["Sc", 0.5536, 0.5106, 0.6388], ["Ca", 0.2269, 0.0111, 0.9346], ["Ca", 0.3356, 0.9215, 0.7835], ["O", 0.2481, 0.1455, 0.7133], ["O", 0.9594, 0.9585, 0.5627], ["Ca", 0.1188, 0.1385, 0.5823]]}, "structure_after_r2scan": {"lattice_angstrom": [[9.567, 5.524, 0.0], [-9.567, 5.524, 0.0], [0.0, 0.0, 53.216]], "sites_fractional": [["Ga", 0.0031, 0.499, 0.5303], ["Ga", 0.1703, 0.8344, 0.528], ["Ga", 0.9851, 0.9875, 0.5285], ["Ga", 0.1607, 0.3326, 0.5282], ["Ga", 0.3557, 0.6767, 0.5267], ["Ga", 0.319, 0.1601, 0.5281], ["Ga", 0.4974, 0.5018, 0.5294], ["Ga", 0.6436, 0.826, 0.5261], ["Ga", 0.4964, 0.0104, 0.5275], ["Ga", 0.6706, 0.3342, 0.5177], ["Ga", 0.8302, 0.6626, 0.5298], ["Ga", 0.8308, 0.1633, 0.5289], ["N", 0.1737, 0.6651, 0.5175], ["N", 0.3281, 0.0027, 0.5145], ["N", 0.1546, 0.1618, 0.5159], ["N", 0.3318, 0.4974, 0.5156], ["N", 0.4965, 0.8498, 0.5122], ["N", 0.4973, 0.3307, 0.5162], ["N", 0.665, 0.6657, 0.516], ["N", 0.821, 0.9924, 0.5161], ["N", 0.6694, 0.1669, 0.514], ["N", 0.839, 0.503, 0.5154], ["N", 0.9977, 0.8266, 0.516], ["N", 0.995, 0.3321, 0.5157], ["Ga", 0.1683, 0.6667, 0.4798], ["Ga", 0.3326, 1.0, 0.4786], ["Ga", 0.1642, 0.1658, 0.4792], ["Ga", 0.3326, 0.4992, 0.4789], ["Ga", 0.4996, 0.8354, 0.4771], ["Ga", 0.4961, 0.3329, 0.4783], ["Ga", 0.6671, 0.6665, 0.4792], ["Ga", 0.8319, 0.999, 0.4792], ["Ga", 0.6671, 0.1629, 0.4775], ["Ga", 0.8383, 0.5045, 0.4781], ["Ga", 0.0001, 0.8329, 0.4794], ["Ga", 0.9993, 0.3333, 0.4793], ["N", 0.0, 0.5, 0.4664], ["N", 0.1667, 0.8333, 0.4664], ["N", 0.0, 0.0, 0.4664], ["N", 0.1667, 0.3333, 0.4664], ["N", 0.3333, 0.6667, 0.4664], ["N", 0.3333, 0.1667, 0.4664], ["N", 0.5, 0.5, 0.4664], ["N", 0.6667, 0.8333, 0.4664], ["N", 0.5, 0.0, 0.4664], ["N", 0.6667, 0.3333, 0.4664], ["N", 0.8333, 0.6667, 0.4664], ["N", 0.8333, 0.1667, 0.4664], ["Ga", 0.0, 0.5, 0.4296], ["Ga", 0.1667, 0.8333, 0.4296], ["Ga", 0.0, 0.0, 0.4296], ["Ga", 0.1667, 0.3333, 0.4296], ["Ga", 0.3333, 0.6667, 0.4296], ["Ga", 0.3333, 0.1667, 0.4296], ["Ga", 0.5, 0.5, 0.4296], ["Ga", 0.6667, 0.8333, 0.4296], ["Ga", 0.5, 0.0, 0.4296], ["Ga", 0.6667, 0.3333, 0.4296], ["Ga", 0.8333, 0.6667, 0.4296], ["Ga", 0.8333, 0.1667, 0.4296], ["N", 0.1667, 0.6667, 0.4176], ["N", 0.3333, 1.0, 0.4176], ["N", 0.1667, 0.1667, 0.4176], ["N", 0.3333, 0.5, 0.4176], ["N", 0.5, 0.8333, 0.4176], ["N", 0.5, 0.3333, 0.4176], ["N", 0.6667, 0.6667, 0.4176], ["N", 0.8333, 1.0, 0.4176], ["N", 0.6667, 0.1667, 0.4176], ["N", 0.8333, 0.5, 0.4176], ["N", 0.0, 0.8333, 0.4176], ["N", 1.0, 0.3333, 0.4176], ["Ga", 0.1667, 0.6667, 0.3808], ["Ga", 0.3333, 1.0, 0.3808], ["Ga", 0.1667, 0.1667, 0.3808], ["Ga", 0.3333, 0.5, 0.3808], ["Ga", 0.5, 0.8333, 0.3808], ["Ga", 0.5, 0.3333, 0.3808], ["Ga", 0.6667, 0.6667, 0.3808], ["Ga", 0.8333, 1.0, 0.3808], ["Ga", 0.6667, 0.1667, 0.3808], ["Ga", 0.8333, 0.5, 0.3808], ["Ga", 0.0, 0.8333, 0.3808], ["Ga", 1.0, 0.3333, 0.3808], ["N", 0.0, 0.5, 0.3688], ["N", 0.1667, 0.8333, 0.3688], ["N", 0.0, 0.0, 0.3688], ["N", 0.1667, 0.3333, 0.3688], ["N", 0.3333, 0.6667, 0.3688], ["N", 0.3333, 0.1667, 0.3688], ["N", 0.5, 0.5, 0.3688], ["N", 0.6667, 0.8333, 0.3688], ["N", 0.5, 0.0, 0.3688], ["N", 0.6667, 0.3333, 0.3688], ["N", 0.8333, 0.6667, 0.3688], ["N", 0.8333, 0.1667, 0.3688], ["Ga", 0.0, 0.5, 0.332], ["Ga", 0.1667, 0.8333, 0.332], ["Ga", 0.0, 0.0, 0.332], ["Ga", 0.1667, 0.3333, 0.332], ["Ga", 0.3333, 0.6667, 0.332], ["Ga", 0.3333, 0.1667, 0.332], ["Ga", 0.5, 0.5, 0.332], ["Ga", 0.6667, 0.8333, 0.332], ["Ga", 0.5, 0.0, 0.332], ["Ga", 0.6667, 0.3333, 0.332], ["Ga", 0.8333, 0.6667, 0.332], ["Ga", 0.8333, 0.1667, 0.332], ["N", 0.1667, 0.6667, 0.32], ["N", 0.3333, 1.0, 0.32], ["N", 0.1667, 0.1667, 0.32], ["N", 0.3333, 0.5, 0.32], ["N", 0.5, 0.8333, 0.32], ["N", 0.5, 0.3333, 0.32], ["N", 0.6667, 0.6667, 0.32], ["N", 0.8333, 1.0, 0.32], ["N", 0.6667, 0.1667, 0.32], ["N", 0.8333, 0.5, 0.32], ["N", 0.0, 0.8333, 0.32], ["N", 1.0, 0.3333, 0.32], ["H", 0.3333, 1.0, 0.3008], ["H", 0.1667, 0.1667, 0.3008], ["H", 0.3333, 0.5, 0.3008], ["H", 0.5, 0.8333, 0.3008], ["H", 0.6667, 0.6667, 0.3008], ["H", 0.6667, 0.1667, 0.3008], ["H", 0.8333, 0.5, 0.3008], ["H", 0.0, 0.8333, 0.3008], ["H", 1.0, 0.3333, 0.3008], ["Ga", 0.998, 0.4999, 0.9986], ["Ga", 0.1736, 0.8344, 0.9977], ["Ga", 0.0022, 0.9989, 0.0063], ["Ga", 0.1713, 0.3395, 0.9986], ["Ga", 0.3322, 0.6593, 0.9986], ["Ga", 0.3347, 0.1708, 0.9982], ["Ga", 0.5053, 0.4993, 0.9997], ["Ga", 0.665, 0.8306, 0.9976], ["Ga", 0.5058, 0.0076, 0.0093], ["Ga", 0.6678, 0.3304, 0.9996], ["Ga", 0.8343, 0.6695, 0.9988], ["Ga", 0.8406, 0.1652, 0.9976], ["N", 0.1683, 0.666, 0.0111], ["N", 0.3349, 0.0035, 0.0121], ["N", 0.1675, 0.1699, 0.0118], ["N", 0.3385, 0.5006, 0.0123], ["N", 0.4993, 0.8335, 0.0111], ["N", 0.5013, 0.3305, 0.0124], ["N", 0.67, 0.6706, 0.012], ["N", 0.8319, 0.9953, 0.0118], ["N", 0.6779, 0.1683, 0.0132], ["N", 0.8334, 0.5023, 0.0112], ["N", 0.0079, 0.834, 0.0121], ["N", 0.0014, 0.3349, 0.0114], ["Ga", 0.1666, 0.666, 0.0478], ["Ga", 0.3301, 0.0004, 0.0492], ["Ga", 0.1687, 0.1697, 0.0489], ["Ga", 0.3342, 0.4998, 0.0484], ["Ga", 0.4996, 0.8298, 0.049], ["Ga", 0.5003, 0.3333, 0.0484], ["Ga", 0.6672, 0.6669, 0.0482], ["Ga", 0.831, 0.9995, 0.0488], ["Ga", 0.6716, 0.1706, 0.0497], ["Ga", 0.8337, 0.5006, 0.048], ["Ga", 0.0006, 0.8311, 0.049], ["Ga", 0.0005, 0.3341, 0.0479], ["N", 0.0, 0.5, 0.0608], ["N", 0.1667, 0.8333, 0.0608], ["N", 0.0, 0.0, 0.0608], ["N", 0.1667, 0.3333, 0.0608], ["N", 0.3333, 0.6667, 0.0608], ["N", 0.3333, 0.1667, 0.0608], ["N", 0.5, 0.5, 0.0608], ["N", 0.6667, 0.8333, 0.0608], ["N", 0.5, 0.0, 0.0608], ["N", 0.6667, 0.3333, 0.0608], ["N", 0.8333, 0.6667, 0.0608], ["N", 0.8333, 0.1667, 0.0608], ["Ga", 0.0, 0.5, 0.0976], ["Ga", 0.1667, 0.8333, 0.0976], ["Ga", 0.0, 0.0, 0.0976], ["Ga", 0.1667, 0.3333, 0.0976], ["Ga", 0.3333, 0.6667, 0.0976], ["Ga", 0.3333, 0.1667, 0.0976], ["Ga", 0.5, 0.5, 0.0976], ["Ga", 0.6667, 0.8333, 0.0976], ["Ga", 0.5, 0.0, 0.0976], ["Ga", 0.6667, 0.3333, 0.0976], ["Ga", 0.8333, 0.6667, 0.0976], ["Ga", 0.8333, 0.1667, 0.0976], ["N", 0.1667, 0.6667, 0.1096], ["N", 0.3333, 1.0, 0.1096], ["N", 0.1667, 0.1667, 0.1096], ["N", 0.3333, 0.5, 0.1096], ["N", 0.5, 0.8333, 0.1096], ["N", 0.5, 0.3333, 0.1096], ["N", 0.6667, 0.6667, 0.1096], ["N", 0.8333, 1.0, 0.1096], ["N", 0.6667, 0.1667, 0.1096], ["N", 0.8333, 0.5, 0.1096], ["N", 0.0, 0.8333, 0.1096], ["N", 1.0, 0.3333, 0.1096], ["Ga", 0.1667, 0.6667, 0.1464], ["Ga", 0.3333, 1.0, 0.1464], ["Ga", 0.1667, 0.1667, 0.1464], ["Ga", 0.3333, 0.5, 0.1464], ["Ga", 0.5, 0.8333, 0.1464], ["Ga", 0.5, 0.3333, 0.1464], ["Ga", 0.6667, 0.6667, 0.1464], ["Ga", 0.8333, 1.0, 0.1464], ["Ga", 0.6667, 0.1667, 0.1464], ["Ga", 0.8333, 0.5, 0.1464], ["Ga", 0.0, 0.8333, 0.1464], ["Ga", 1.0, 0.3333, 0.1464], ["N", 0.0, 0.5, 0.1584], ["N", 0.1667, 0.8333, 0.1584], ["N", 0.0, 0.0, 0.1584], ["N", 0.1667, 0.3333, 0.1584], ["N", 0.3333, 0.6667, 0.1584], ["N", 0.3333, 0.1667, 0.1584], ["N", 0.5, 0.5, 0.1584], ["N", 0.6667, 0.8333, 0.1584], ["N", 0.5, 0.0, 0.1584], ["N", 0.6667, 0.3333, 0.1584], ["N", 0.8333, 0.6667, 0.1584], ["N", 0.8333, 0.1667, 0.1584], ["Ga", 0.0, 0.5, 0.1952], ["Ga", 0.1667, 0.8333, 0.1952], ["Ga", 0.0, 0.0, 0.1952], ["Ga", 0.1667, 0.3333, 0.1952], ["Ga", 0.3333, 0.6667, 0.1952], ["Ga", 0.3333, 0.1667, 0.1952], ["Ga", 0.5, 0.5, 0.1952], ["Ga", 0.6667, 0.8333, 0.1952], ["Ga", 0.5, 0.0, 0.1952], ["Ga", 0.6667, 0.3333, 0.1952], ["Ga", 0.8333, 0.6667, 0.1952], ["Ga", 0.8333, 0.1667, 0.1952], ["N", 0.1667, 0.6667, 0.2072], ["N", 0.3333, 1.0, 0.2072], ["N", 0.1667, 0.1667, 0.2072], ["N", 0.3333, 0.5, 0.2072], ["N", 0.5, 0.8333, 0.2072], ["N", 0.5, 0.3333, 0.2072], ["N", 0.6667, 0.6667, 0.2072], ["N", 0.8333, 1.0, 0.2072], ["N", 0.6667, 0.1667, 0.2072], ["N", 0.8333, 0.5, 0.2072], ["N", 0.0, 0.8333, 0.2072], ["N", 1.0, 0.3333, 0.2072], ["H", 0.3333, 1.0, 0.2264], ["H", 0.1667, 0.1667, 0.2264], ["H", 0.3333, 0.5, 0.2264], ["H", 0.5, 0.8333, 0.2264], ["H", 0.6667, 0.6667, 0.2264], ["H", 0.6667, 0.1667, 0.2264], ["H", 0.8333, 0.5, 0.2264], ["H", 0.0, 0.8333, 0.2264], ["H", 1.0, 0.3333, 0.2264], ["Ca", 0.8318, 0.9962, 0.6905], ["Ca", 0.94, 0.5754, 0.7437], ["Ca", 0.4985, 0.6156, 0.9394], ["O", 0.9432, 0.1642, 0.7205], ["O", 0.0487, 0.6826, 0.6121], ["O", 0.0722, 0.4707, 0.7238], ["O", 0.6058, 0.0293, 0.6412], ["O", 0.6992, 0.606, 0.6164], ["O", 0.195, 0.6593, 0.9185], ["O", 0.6474, 0.828, 0.963], ["O", 0.7409, 0.3596, 0.9061], ["Sc", 0.4703, 0.7942, 0.6265], ["O", 0.6961, 0.7683, 0.7035], ["Ca", 0.5143, 0.3244, 0.9455], ["Ca", 0.2217, 0.4614, 0.6432], ["Ca", 0.9904, 0.8738, 0.8869], ["Ca", 0.591, 0.2784, 0.7504], ["O", 0.9088, 0.1837, 0.799], ["O", 0.1942, 0.847, 0.5622], ["O", 0.3456, 0.4307, 0.6812], ["Ca", 0.2012, 0.1567, 0.7565], ["O", 0.6471, 0.8609, 0.605], ["Ca", 0.3243, 0.4303, 0.5899], ["Sc", 0.1555, 0.5085, 0.9453], ["Ca", 0.2996, 0.6586, 0.8423], ["O", 0.4437, 0.0051, 0.9222], ["O", 0.0592, 0.5263, 0.8486], ["O", 0.499, 0.4777, 0.5634], ["Ca", 0.3746, 0.2835, 0.8135], ["O", 0.6907, 0.0951, 0.6969], ["O", 0.8187, 0.3028, 0.6091], ["O", 0.3433, 0.66, 0.9639], ["O", 0.9772, 0.0008, 0.7679], ["O", 0.4338, 0.0467, 0.7466], ["Ca", 0.0064, 0.8121, 0.5832], ["Ca", 0.7375, 0.5802, 0.7009], ["Ca", 0.1188, 0.6017, 0.6892], ["Sc", 0.8105, 0.9839, 0.7878], ["O", 0.6581, 0.2847, 0.9672], ["O", 0.0028, 0.4976, 0.5652], ["O", 0.7541, 0.6181, 0.7496], ["Ca", 0.7189, 0.6058, 0.7924], ["O", 0.0388, 0.8622, 0.8474], ["O", 0.8664, 0.7171, 0.9657], ["O", 0.8251, 0.1638, 0.5632], ["O", 0.3301, 0.6065, 0.61], ["Ca", 0.4995, 0.4936, 0.7482], ["O", 0.5253, 0.3881, 0.7815], ["O", 0.2702, 0.8001, 0.8149], ["O", 0.1679, 0.0008, 0.6091], ["Sc", 0.1063, 0.6593, 0.796], ["Ca", 0.9122, 0.6281, 0.8461], ["Ca", 0.1867, 0.141, 0.642], ["O", 0.6879, 0.535, 0.8628], ["O", 0.5066, 0.0664, 0.5599], ["O", 0.9343, 0.6533, 0.8982], ["O", 0.9981, 0.3645, 0.6739], ["Sc", 0.8103, 0.8266, 0.9441], ["O", 0.8131, 0.633, 0.564], ["O", 0.9396, 0.032, 0.6533], ["O", 0.9947, 0.6894, 0.7068], ["O", 0.4179, 0.208, 0.8524], ["Ca", 0.6394, 0.0639, 0.5939], ["O", 0.3672, 0.8811, 0.6065], ["Sc", 0.8697, 0.2813, 0.7077], ["O", 0.3744, 0.8436, 0.8669], ["Sc", 0.3073, 0.8456, 0.8994], ["O", 0.9286, 0.6493, 0.8035], ["Ca", 0.8143, 0.2949, 0.9407], ["Ca", 0.977, 0.2915, 0.761], ["Ca", 0.523, 0.1986, 0.8887], ["Ca", 0.0138, 0.6889, 0.9398], ["O", 0.0297, 0.3571, 0.9211], ["O", 0.3715, 0.1078, 0.6658], ["Ca", 0.5449, 0.307, 0.5694], ["Sc", 0.9664, 0.3198, 0.5836], ["Ca", 0.2717, 0.9647, 0.8474], ["O", 0.3567, 0.3627, 0.6284], ["O", 0.2475, 0.075, 0.7962], ["O", 0.1653, 0.7569, 0.7619], ["O", 0.9957, 0.5059, 0.9637], ["Ca", 0.2334, 0.8891, 0.725], ["O", 0.0713, 0.2786, 0.6128], ["O", 0.6056, 0.4184, 0.6661], ["O", 0.3162, 0.1707, 0.9647], ["O", 0.1805, 0.3632, 0.9649], ["O", 0.7855, 0.8216, 0.8062], ["O", 0.3164, 0.7421, 0.6591], ["O", 0.2137, 0.954, 0.8942], ["Ca", 0.246, 0.5938, 0.7494], ["O", 0.3669, 0.7828, 0.7142], ["O", 0.8047, 0.3274, 0.7404], ["Ca", 0.2092, 0.6783, 0.5857], ["Ca", 0.2079, 0.8462, 0.636], ["O", 0.2073, 0.8494, 0.9638], ["Ca", 0.1653, 0.3203, 0.7095], ["Ca", 0.4471, 0.4163, 0.8647], ["O", 0.6705, 0.9001, 0.7601], ["Ca", 0.6483, 0.6953, 0.5793], ["O", 0.5007, 0.727, 0.5522], ["Ca", 0.467, 0.6744, 0.6883], ["Ca", 0.4386, 0.8882, 0.955], ["O", 0.5475, 0.3845, 0.7185], ["Ca", 0.5722, 0.9663, 0.7324], ["O", 0.1447, 0.3331, 0.5624], ["Ca", 0.881, 0.2013, 0.6417], ["O", 0.2627, 0.3928, 0.7489], ["Sc", 0.3395, 0.0216, 0.5857], ["O", 0.5311, 0.4997, 0.9666], ["O", 0.4955, 0.387, 0.9058], ["O", 0.9975, 0.9661, 0.9299], ["Ca", 0.5709, 0.2228, 0.6408], ["O", 0.5007, 0.1885, 0.6027], ["Sc", 0.7166, 0.5328, 0.8984], ["Ca", 0.0407, 0.1854, 0.941], ["O", 0.8574, 0.1456, 0.9643], ["Ca", 0.0705, 0.362, 0.8217], ["Ca", 0.0159, 0.8997, 0.8059], ["Ca", 0.9987, 0.4867, 0.8905], ["Ca", 0.8154, 0.8377, 0.7414], ["Ca", 0.479, 0.974, 0.6758], ["O", 0.5553, 0.6963, 0.6504], ["O", 0.7033, 0.6979, 0.9178], ["Sc", 0.4125, 0.2831, 0.6909], ["Ca", 0.8413, 0.5176, 0.6021], ["O", 0.1054, 0.4905, 0.7852], ["O", 0.3108, 0.1671, 0.5627], ["Ca", 0.7709, 0.8321, 0.6342], ["O", 0.3028, 0.4367, 0.8357], ["Sc", 0.5406, 0.5093, 0.6419], ["Ca", 0.2297, 0.015, 0.9354], ["Ca", 0.3477, 0.9575, 0.7838], ["O", 0.2473, 0.1609, 0.7136], ["O", 0.9549, 0.955, 0.5621], ["Ca", 0.1075, 0.1334, 0.5828]]}, "definitions": "The barrier for holes is the channel's valence edge less the insulator's, and that for electrons is the insulator's conduction edge less the channel's. By our own rule, the glass's valence edge passes over one filled level for every 20 anions, which in oxides usually puts it 0.2 to 0.7 eV under the highest, and with nitrogen can put it further. Its conduction edge passes over up to as many empty levels that are spread over fewer than ten atoms.", "run_times": ["r²SCAN and HSE06 on the channel's crystal (4 atoms): 11 s on 16 vCPUs (Intel Xeon).", "melt, quench and vibrations of the glass with PET-MAD, 6 runs (105 atoms): 1,685 to 2,593 s each on 4 vCPUs (AMD EPYC).", "r²SCAN relaxation of the glass in the DFT code, 6 runs (105 atoms): 153 to 380 s each on 16 vCPUs (AMD EPYC, Intel Xeon).", "levels of the glass in the DFT code, once with HSE06 and twice with dielectric-dependent PBE0, 6 runs (105 atoms): 327 to 569 s each on 16 vCPUs (AMD EPYC, Intel Xeon).", "melt and quench of the insulator on the channel with PET-MAD, 10 runs (303 atoms): 678 to 3,423 s each on 16 vCPUs (AMD EPYC, Intel Xeon).", "r²SCAN relaxation of the stack in the DFT code, 10 runs (393 atoms): 610 to 967 s each on 16 vCPUs (AMD EPYC, Intel Xeon)."]}